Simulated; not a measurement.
{"formula": "Ti4Pd5Ag", "space_group": "P4/mmm", "property": "Bader charges", "method": {"name": "r²SCAN, with Bader's analysis of the density", "program": "our DFT code", "known_error": "In our tests on over 100 crystals, our DFT code's and VASP's mean charges of an element differed by 0.01 e in the median, and by about 0.3 e at most, in perchlorates, where our DFT code's match a calculation with all the electrons."}, "notes": ["Sites are numbered by element in the order of the structure's list, and are given only where an element's atoms differ by 0.05 e or more.", "A Bader charge is not an oxidation state: in a salt it's usually smaller, and in an alloy it also counts how the atoms share the space.", "Our own script averages the atoms' charges, and gives any maximum of the density on a bond between two like atoms of a non-metal or metalloid to those atoms.", "Electrons between the atoms, as in an electride, count as an atom's unless the density has a maximum there.", "The remaining notes are on the crystal's structure and ground state.", "r²SCAN can give a metal moments that are too large, or that the real one lacks, and can choose the wrong order."], "caution": "The crystal's structure or ground state is in some doubt; see the notes after the results.", "structure": {"cell": {"a": 2.854, "c": 19.152}, "sites": [["Ti", "2g", 0, 0, 0.0997], ["Ti", "2g", 0, 0, 0.2994], ["Pd", "1c", 0.5, 0.5, 0], ["Pd", "2h", 0.5, 0.5, 0.1993], ["Pd", "2h", 0.5, 0.5, 0.3925], ["Ag", "1b", 0, 0, 0.5]], "relaxed_in": "r²SCAN", "starting_structure": "a calculated one from the Alexandria database"}, "values": {"mean_charges_e": {"Ti": 1.3, "Pd": -1.05, "Ag": 0.05}, "charges_of_unlike_sites_e": {"Ti1": 1.27, "Ti2": 1.33, "Pd1": -1.26, "Pd2": -1.26, "Pd3": -0.73}, "mean_basin_volumes_Å3": {"Ti": 10.6, "Pd": 19.4, "Ag": 16.4}}, "ground_state": {"method": "r²SCAN", "program": "our DFT code", "energy_above_hull_meV_per_atom": 47, "magnetic_order": "antiferromagnetic", "kind_of_order_is_decided_in_this_method": false}, "notes_on_the_results": {"notes": ["The remaining notes are on the crystal's structure and ground state.", "The magnetic order is undecided, since the lowest states are too close to rank with confidence."]}, "run_times": {"this_property": ["Our DFT code, r²SCAN single point with Bader charges (20 atoms, 288 k-points, spin-polarised): 77 s on 16 vCPUs (AMD EPYC)."]}}